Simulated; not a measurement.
{"film": "amorphous WO₃", "guest": "Cr", "charge": "+3", "method": "Plane-wave PAW DFT in our DFT code, at Γ, in fixed periodic cells with one added atom of the guest. Many starts were proposed by a learned potential, and r²SCAN found every structure here, with a cutoff of 330 eV, coarse grids and a held total spin. Energies are single points at those structures, with a free spin and the program's search for lower electronic states, in r²SCAN, r²SCAN+rVV10 and PBEsol at 570 eV, and in HSE06 and DD-PBE0 at 510 eV. (The cutoffs are smooth, and the program's warnings quote their upper ends, 10% higher.) Another method may prefer another site, spin or path than r²SCAN's. DD-PBE0 is PBE0 with 1/ε∞ of exact exchange, here 0.29. A full shell with a wide gap was tested for a magnetic state only in r²SCAN. There is no spin–orbit coupling, and no thermal or zero-point term. A cell's highest filled and lowest empty Kohn–Sham levels are given where they lie at the guest, shifted for its images, which can put them outside the gap.", "cells": "The film is modelled by 6 periodic cells, with no surface, which were chosen from 7 for a low energy and a wide gap. First the learned potential PET-MAD-S 1.6 quenched them from the melt at a median rate of about 70 K/ps, with springs to keep hot anions from pairing. r²SCAN, in an earlier build of our DFT code, then aged each by keeping whichever of over 100 local disturbances lowered it, and r²SCAN+rVV10 relaxed it to zero stress. The cells that are wide enough to use are open ones, with large voids and many terminal O. This record uses 2 of them.", "check_against_measurements": "This film and charge haven't been checked. In the method's main check, which it missed, singly charged ions' barriers in SiO₂ and As₂Se₃ were about a quarter too low. Six looser comparisons were from 56% too low to 31% too high, and four disputed or doubtful measurements were missed by factors of 2 to 9.", "known_errors": "Cells' barriers scatter by a median 21% of their mean. A missed chain leaves a barrier too high, and a missed site too low. Searched twice as hard from another seed, 11 barriers under 2.8 eV moved by a mean of 7% (37% at worst). Higher ones are usually too high: 11 moved by a mean of 12% (39% at worst), mostly downwards. The RPA, at r²SCAN's structures, differed from 113 full shells' barriers by a mean of 4%, and VASP's r²SCAN from 14 barriers by 1%. In cells four times as large, 9 barriers at charge +1 moved by a mean of 1.4%, and 3 other saddles weren't found again. Real films have rarer and deeper traps, and other defects, than a few small cells do.", "film_alone": {"atoms_in_a_cell": {"O": 81, "W": 27}, "density_g_per_cm3": 5.0, "gap_at_Γ_eV": {"r²SCAN": 2.71, "r²SCAN+rVV10": 2.71, "PBEsol": 2.35, "HSE06": 3.7, "DD-PBE0": 4.81}}, "definitions": "A cell's barrier is the highest top on the lowest chain of hops found that takes the guest from its lowest site to a site at least 10 Å away, and counts from the lowest site. The search, in r²SCAN, pulled the guest from the low sites in many directions, ran elastic bands between some of them, converged the saddles that mattered, and relaxed to both sides of each. The other methods were run only at the first site and r²SCAN's one or two highest tops, so they can miss their own highest. It's that atom's own barrier, with no field and no other defect. The charge is the whole cell's, and the barrier has no correction for its images. The film's strain energy is that of its atoms as they stand, with the guest taken away, over the untouched film. Its lasting change compares the last site with the first, each emptied and relaxed. Two of the film's atoms count as bonded up to 0.33 Å over their covalent radii's sum, unless both are Si, Ge, B or P and they share two or more N, O or C neighbours. A bond is listed as broken or made only if their distance also changes by over 0.5 Å, and a metal's contacts with metals, Si or Ge aren't listed.", "this_charge's_mean_energy_over_the_stablest_at_mid-gap_eV": {"r²SCAN": 0.0, "HSE06": 0.0}, "methods_spread_percent_of_r²SCAN's": 8, "methods_agree_on_the_cells'_order": false, "by_cell": {"cell 1": {"search": "23 paths that a learned potential proposed, 669 pulls and 34 bands met 541 sites and 92 converged saddles, in 46,028 force calls, of which the last 5,827 gained little or nothing. It had gone on from a lower site that was found after it first ended.", "r²SCAN": {"lowest_site": {"film's_bonds_changed": {"broken": {"W–O": 20}, "made": {"W–O": 18}}, "neighbours_Å": "O 1.84, O 1.87, O 1.90, O 1.92, O 2.00", "guest's_Bader_charge_e": 2.0, "cell's_moment_μB": 3.0, "guest's_Hirshfeld_moment_μB": 2.58, "highest_filled_level": {"over_the_film's_valence_edge_eV": 0.81, "share_on_the_guest": 0.58}, "film's_strain_energy_eV": 3.72, "atoms_within_3.6_Å_of_the_guest_xyz": "O -1.23 -1.29 -0.47; O 1.66 -0.55 -0.67; O -1.16 1.28 0.79; O 0.35 -0.72 1.74; O -0.30 0.78 -1.81; W -0.66 0.17 -3.42; W -1.75 -2.66 -1.52; O 0.60 -3.34 -0.98; O -0.91 -1.56 -3.06"}, "highest_top": {"distance_from_the_lowest_site_Å": 2.4, "film's_bonds_changed_since_then": {"broken": {"W–O": 1}, "made": {"W–O": 2}}, "neighbours_Å": "O 1.93, O 1.95, O 1.96, O 2.02, O 2.06", "guest's_Bader_charge_e": 1.96, "cell's_moment_μB": 3.0, "guest's_Hirshfeld_moment_μB": 2.72, "film's_strain_energy_eV": 5.98, "atoms_within_3.6_Å_of_the_guest_xyz": "O -0.50 0.92 1.62; O -0.74 -1.75 0.41; O 1.68 -0.62 0.79; O -1.44 1.01 -1.00; O 1.01 1.76 -0.35; O -0.83 -1.25 -2.26; W 0.54 2.70 1.07; O 1.69 -2.03 -1.74; O -2.42 -0.74 2.22; O -1.26 3.09 0.49; W -1.50 2.75 -1.35; W 2.32 -1.27 2.32; O 0.83 -1.16 3.22"}, "hops": [{"top_eV": 3.74, "neighbours_at_the_top_Å": "O 1.93, O 1.95, O 1.96, O 2.02, O 2.06", "next_site_eV": 1.95, "neighbours_there_Å": "O 1.87, O 1.88, O 2.00, O 2.01, O 2.01, O 2.04", "guest_moves_Å": 2.4, "film's_largest_move_Å": 2.8, "lesser_sites_passed": 4}, {"top_eV": 3.16, "neighbours_at_the_top_Å": "O 1.83, O 1.84, O 1.94, O 2.12, O 2.59", "next_site_eV": 1.52, "neighbours_there_Å": "O 1.83, O 1.84, O 1.86, O 1.89", "guest_moves_Å": 3.7, "film's_largest_move_Å": 2.0, "lesser_sites_passed": 6}, {"top_eV": 2.76, "neighbours_at_the_top_Å": "O 1.79, O 1.81, O 1.91, O 2.17", "next_site_eV": 1.07, "neighbours_there_Å": "O 1.88, O 1.93, O 1.94, O 1.96, O 1.98", "guest_moves_Å": 1.9, "film's_largest_move_Å": 2.2, "lesser_sites_passed": 3}, {"top_eV": 3.22, "top_is": "the highest point of a pull or a band, as no saddle converged", "neighbours_at_the_top_Å": "O 1.98, O 1.98, O 2.04, O 2.10, O 2.10", "next_site_eV": 1.32, "neighbours_there_Å": "O 1.80, O 1.84, O 1.95, O 1.99", "guest_moves_Å": 0.8, "film's_largest_move_Å": 1.6}, {"top_eV": 3.13, "neighbours_at_the_top_Å": "O 1.84, O 1.85, O 1.90, O 2.32, O 2.61", "next_site_eV": 1.59, "neighbours_there_Å": "O 1.85, O 1.87, O 2.02, O 2.02, O 2.02", "guest_moves_Å": 3.4, "film's_largest_move_Å": 3.5, "lesser_sites_passed": 3}, {"top_eV": 2.52, "neighbours_at_the_top_Å": "O 1.83, O 1.85, O 2.00, O 2.02, O 2.42", "next_site_eV": 2.06, "neighbours_there_Å": "O 1.86, O 1.94, O 1.95, O 1.99, O 2.03", "guest_moves_Å": 0.8, "film's_largest_move_Å": 0.9}], "film's_bonds_changed_at_the_end": {"broken": {"W–O": 12}, "made": {"W–O": 13}}, "lasting_change_in_the_film_eV": 0.85}}, "cell 2": {"search": "9 paths that a learned potential proposed, 369 pulls and 6 bands met 323 sites and 40 converged saddles, in 23,287 force calls, of which the last 4,992 gained little or nothing.", "r²SCAN": {"lowest_site": {"film's_bonds_changed": {"broken": {"W–O": 6}, "made": {"W–O": 7}}, "neighbours_Å": "O 1.86, O 1.88, O 1.90, O 1.92, O 2.05", "guest's_Bader_charge_e": 1.96, "cell's_moment_μB": 3.0, "guest's_Hirshfeld_moment_μB": 2.6, "highest_filled_level": {"over_the_film's_valence_edge_eV": 0.54, "share_on_the_guest": 0.59}, "film's_strain_energy_eV": 2.75, "atoms_within_3.6_Å_of_the_guest_xyz": "O -1.62 0.25 -0.88; O -0.71 -0.50 1.67; O 0.38 -1.79 -0.50; O 0.45 1.59 0.97; O 0.80 0.82 -1.70; O 2.71 0.03 0.04; W 2.51 0.49 -1.65; W -0.17 -3.39 0.17; W -3.15 -0.43 -1.46; W 1.41 2.92 1.55"}, "highest_top": {"distance_from_the_lowest_site_Å": 5.1, "film's_bonds_changed_since_then": {"broken": {"W–O": 5}, "made": {"W–O": 3}}, "neighbours_Å": "O 1.86, O 1.87, O 1.91, O 1.94", "guest's_Bader_charge_e": 1.81, "cell's_moment_μB": 3.0, "guest's_Hirshfeld_moment_μB": 2.7, "highest_filled_level": {"over_the_film's_valence_edge_eV": 0.33, "share_on_the_guest": 0.63}, "film's_strain_energy_eV": 5.63, "atoms_within_3.6_Å_of_the_guest_xyz": "O 0.02 1.82 -0.38; O -0.76 -0.09 -1.71; O 1.69 -0.64 -0.61; O -0.30 -1.89 0.31; W 1.08 -2.33 -0.73; W -1.07 1.72 -1.86; O -2.65 0.18 0.96; O -2.58 1.98 -1.00; O 0.23 -2.65 -2.27"}, "hops": [{"top_eV": 1.58, "top_is": "the highest point of a pull or a band, as no saddle converged", "neighbours_at_the_top_Å": "O 1.79, O 1.86, O 1.87, O 1.93", "next_site_eV": 0.18, "neighbours_there_Å": "O 1.95, O 1.96, O 1.96, O 1.97, O 2.00, O 2.15", "guest_moves_Å": 2.1, "film's_largest_move_Å": 2.2, "lesser_sites_passed": 1}, {"top_eV": 1.3, "neighbours_at_the_top_Å": "O 1.83, O 1.85, O 1.86, O 1.89", "next_site_eV": 0.26, "neighbours_there_Å": "O 1.88, O 1.93, O 1.93, O 2.00, O 2.01", "guest_moves_Å": 1.5, "film's_largest_move_Å": 2.6, "lesser_sites_passed": 3}, {"top_eV": 2.72, "top_is": "the highest point of a pull or a band, as no saddle converged", "neighbours_at_the_top_Å": "O 1.83, O 1.83, O 1.84, O 1.91", "next_site_eV": 1.89, "neighbours_there_Å": "O 1.84, O 1.91, O 1.92, O 1.97, O 2.01", "guest_moves_Å": 1.0, "film's_largest_move_Å": 3.5, "lesser_sites_passed": 2}, {"neighbours_at_the_top_Å": "O 1.86, O 1.87, O 1.91, O 1.94", "next_site_eV": 1.25, "neighbours_there_Å": "O 1.81, O 1.89, O 1.93, O 1.98", "guest_moves_Å": 6.5, "film's_largest_move_Å": 3.3, "lesser_sites_passed": 8}, {"top_eV": 3.0, "top_is": "the highest point of a pull or a band, as no saddle converged", "neighbours_at_the_top_Å": "O 1.79, O 1.80, O 1.84", "next_site_eV": 1.79, "neighbours_there_Å": "O 1.82, O 1.84, O 1.85, O 1.91", "guest_moves_Å": 2.2, "film's_largest_move_Å": 2.0}, {"top_eV": 3.06, "top_is": "the highest point of a pull or a band, as no saddle converged", "neighbours_at_the_top_Å": "O 1.84, O 1.85, O 1.94, O 2.28, O 2.33", "next_site_eV": 2.69, "neighbours_there_Å": "O 1.84, O 1.85, O 1.90, O 2.07", "guest_moves_Å": 1.1, "film's_largest_move_Å": 1.4}], "film's_bonds_changed_at_the_end": {"broken": {"W–O": 3}, "made": {"W–O": 5}}, "lasting_change_in_the_film_eV": -0.07}}}, "doubts": ["Some of these results are doubtful; see the notes after them."], "notes_on_the_results": {"doubts": ["In cell 1 the guest leaves the film damaged, so a lower way probably exists, which may be a collective one.", "In the single step over the highest top in cell 1, one of the film's atoms moves 3.0 Å, and the guest only 0.1 Å. That may be what frees the guest, or a lower chain may avoid it.", "In cell 2 the guest leaves the film damaged, so a lower way probably exists, which may be a collective one."]}, "run_times": ["further relaxations at one charge, in r²SCAN at the searches' cutoff, in our DFT code, 2 runs (109 atoms): 288 to 332 s each on one H100.", "a stretch of the search for hops, in r²SCAN at the searches' cutoff, in our DFT code, 9 runs (109 atoms): 789 to 3,338 s each on one H100.", "searches for saddles and their ends with a learned potential, and not DFT, 6 runs (109 atoms): 419 to 876 s each on one shared H100.", "saddles from proposed paths, in r²SCAN at the searches' cutoff, in our DFT code, 3 runs (109 atoms): 604 to 895 s each on one H100.", "bands that could complete a lower chain, in r²SCAN at the searches' cutoff, in our DFT code, 3 runs (109 atoms): 62 to 166 s each on one H100.", "relaxations of the film with the guest taken out, in r²SCAN at the searches' cutoff, in our DFT code, 3 runs (108 atoms): 1,069 to 1,749 s each on 4 vCPUs (AMD EPYC 9755).", "single points in r²SCAN, with the search for lower states, in our DFT code, 9 runs (108 to 109 atoms): 277 to 1,184 s each on 8 vCPUs (AMD EPYC 9755).", "single points in r²SCAN, then r²SCAN+rVV10, then PBEsol, with the search for lower states, in our DFT code, 4 runs (109 atoms): 312 to 467 s each on 8 vCPUs (AMD EPYC 9755).", "single points in HSE06, then DD-PBE0, with the search for lower states, in our DFT code, 4 runs (109 atoms): 40 to 57 s each on one H100."]}